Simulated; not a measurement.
{"formula": "CoFeP2O7", "space_group": "P1", "property": "lattice thermal conductivity", "of": {"temperature_K": 300}, "method": {"name": "harmonic phonons by finite displacements in r²SCAN+U", "program": "Our DFT code for the forces and phonopy 4.13 for the interpolation, with our own scripts for the force constants and sums", "known_error": "In our tests of r²SCAN, 11 of 136 crystals with a measured structure had an imaginary mode, and in 7 crystals whose lowest mode was at 20i to 73i cm⁻¹, VASP's lay within 9 cm⁻¹ of it."}, "notes": ["Wavevectors q are in the reciprocal axes of the conventional cell.", "The remaining notes are on the crystal's structure and ground state.", "In our tests on oxides, the gap in r²SCAN with a U missed measured ones by 0.5 eV on average, and was about as often too wide as too narrow.", "r²SCAN+U can choose the wrong magnetic order, or give one to a crystal that really has none."], "caution": "Some of these results are doubtful; see the notes after them.", "structure": {"cell": {"a": 4.496, "b": 5.243, "c": 5.432, "alpha": 103.83, "beta": 97.75, "gamma": 98.6}, "sites": [["Co", "1a", 0, 0, 0], ["Fe", "1a", 0.0317, 0.369, 0.6108], ["P", "1a", 0.4172, 0.8991, 0.5319], ["P", "1a", 0.6012, 0.4642, 0.1043], ["O", "1a", 0.2368, 0.0551, 0.3836], ["O", "1a", 0.224, 0.7646, 0.6942], ["O", "1a", 0.2988, 0.3052, 0.9403], ["O", "1a", 0.5021, 0.6556, 0.3393], ["O", "1a", 0.7235, 0.065, 0.6831], ["O", "1a", 0.7804, 0.6278, 0.9597], ["O", "1a", 0.7908, 0.2941, 0.2272]], "relaxed_in": "r²SCAN+U (U = 2.3 eV on Co and 2.5 eV on Fe)", "starting_structure": "a calculated one from the Open Quantum Materials Database"}, "values": {"conductivity_W_per_m_K": null}, "ground_state": {"method": "r²SCAN+U", "program": "our DFT code", "energy_above_hull_meV_per_atom": 5, "magnetic_order": "antiferromagnetic"}, "notes_on_the_results": {"notes": ["No conductivity was calculated, since the Boltzmann equation needs every phonon to be real.", "There are imaginary modes at 2 of the 9 wavevectors that were calculated. The lowest calculated mode is 21i cm⁻¹ at q = (1/3, 1/6, 1/3). It has 73% of its kinetic energy on O and 13% on P. O moves furthest. So the crystal would probably distort at 0 K, unless zero-point motion prevents it. Heat can make such a structure stable, which harmonic phonons can't show."]}, "run_times": {"this_property": ["Our DFT code, r²SCAN+U single point, 332 runs (spin-polarised): from 12 s (22 atoms, 72 k-points) to 3.3 min (66 atoms, 30 k-points) on 16 vCPUs, summing to 4.9 h.", "Our DFT code, PBEsol+U single point, 4 runs (22 atoms, spin-polarised): from 14 s (24 k-points, light settings) to 39 s (40 k-points) on 4 vCPUs, summing to 1.8 min.", "Our DFT code, PBEsol+U single point (22 atoms, 180 k-points, spin-polarised): 20 s on 16 vCPUs (AMD EPYC).", "Our DFT code, PBEsol+U search for the lowest filling of the orbitals, 2 runs (22 atoms, 18 k-points, spin-polarised, light settings): 45 s to 4.0 min each on 4 vCPUs.", "Our DFT code, PBEsol+U relaxation (22 atoms, 40 k-points, spin-polarised, 7 steps): 34 s on 16 vCPUs (AMD EPYC).", "Our DFT code, PBEsol+U single point with band energies, 2 runs (22 atoms, 180 k-points, spin-polarised): 56 s (bands at 75 k-points) and 59 s (bands at 147 k-points) on 16 vCPUs (AMD EPYC).", "Our DFT code, PBEsol+U DFPT permittivity and Born charges with their ground state (22 atoms, 80 k-points, 320-point k-mesh for the field's response in a reduced basis, spin-polarised): 8.1 min on 32 vCPUs (AMD EPYC).", "phonopy, phonon spectrum and thermal properties from given force constants (11 atoms): 7 s on 4 vCPUs (AMD EPYC).", "phonopy, phonon density of states from given force constants (11 atoms): 4 s on 4 vCPUs (AMD EPYC).", "Together these used 83 vCPU-hours."]}}